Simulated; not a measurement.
{"formula": "Ba5PuN4H2", "space_group": "Amm2", "property": "refractive index and optical absorption", "method": {"name": "r²SCAN by independent particles, moved to HSE06's gap, without excitons, local fields, phonons or spin–orbit coupling", "program": "dft", "known_error": "We have no test on magnets, and in our tests on 54 other crystals with direct gaps over 1.2 eV, it missed the refractive index measured below the gap by 3% on average."}, "notes": ["In a magnet one shift for all transitions is crude, and those within an ion's own shell, which colour many such crystals, are missing. With Pu, spin–orbit coupling could lower the edge by anything from almost nothing to about 1.2 eV, and no value from this spectrum is corrected for that. If p, d or f levels of Pu form a band edge, spin–orbit coupling mixes them, which can brighten a weak or forbidden transition, though not one that parity forbids, and can shrink the spread between polarisations. r²SCAN misplaces the f levels of Pu, so the transitions from or to them are unreliable.", "Spin–orbit coupling, which is left out, splits a partly filled f shell, and may change the gap and this spectrum markedly.", "The onsets share the error of HSE06's gap. We have no test on such magnets, and in our tests on four magnetic dioxides of actinides HSE06 missed the measured gap by 0.3 eV on average.", "Coordinates of k are in the reciprocal axes of the conventional cell.", "The remaining notes are on the crystal's structure and ground state.", "A partly filled 5f shell has several states in r²SCAN, and a calculation can end in one that is up to 0.1 eV per atom above the lowest, with another gap and another ranking of the magnetic orders.", "r²SCAN puts the filled 5f levels of plutonium too high and the empty ones too low, so the real gap may be much wider than r²SCAN's.", "With spin–orbit coupling a gap in r²SCAN is usually too narrow, so it needn't be nearer the real one than the gap without.", "r²SCAN can choose the wrong magnetic order, or give one to a crystal that really has none."], "caution": "The crystal's structure or ground state is in some doubt; see the notes after the results.", "values": {"refractive_index_at_long_wavelengths": 2.43, "electronic_permittivity": 5.88, "refractive_index_at_589_nm": 2.77, "refractive_index_at_589_nm_by_polarisation": {"along a": 2.89, "along b": 2.65, "along c": 2.76}, "birefringence_at_long_wavelengths": 0.088, "birefringence_at_589_nm": 0.235, "abbe_number": null, "onset_of_direct_absorption_at_1_per_μm_eV": 2.18, "onset_above_band_gap_eV": 0.11, "onset_of_direct_absorption_at_10_per_μm_eV": 2.75, "direct_absorption_at_589_nm_per_μm": 0, "efficiency_of_an_ideal_solar_cell_0.5_μm_thick_by_direct_absorption_percent": 18.0}, "structure": {"cell": {"a": 7.964, "b": 10.868, "c": 6.491}, "sites": [["Ba", "2a", 0, 0, 0], ["Ba", "8f", 0.2815, 0.1791, 0.4764], ["Pu", "2b", 0.5, 0, 0.9979], ["N", "4c", 0.2771, 0, 0.1997], ["N", "4e", 0.5, 0.1643, 0.8], ["H", "4d", 0, 0.2119, 0.7473]], "relaxed_in": "r²SCAN", "starting_structure": "a calculated one from the Alexandria database"}, "ground_state": {"method": "r²SCAN", "program": "dft", "energy_above_hull_meV_per_atom": 30, "magnetic_order": "ferromagnetic"}, "notes_on_the_results": {"notes": ["Every transition is moved up by 0.83 eV, which makes the least direct gap 2.12 eV, as in HSE06. The band gap in HSE06 is 2.07 eV, and without a phonon or the flip of a spin nothing is absorbed between the two.", "The transition across r²SCAN's least direct gap, at a point near k = (0, 0.33, 0.07), is weak: its Kane energy 2|p|²/m is 0.03 eV, as a mean over polarisations (0.00 along a, 0.02 along b and 0.05 along c). The first transition at that point whose mean Kane energy is 1 eV or more lies 1.86 eV higher.", "Some polarisation reaches 1 per μm at 2.17 eV, and at 2.35 eV all of them do, a spread of 0.18 eV. By axis, it is first reached at 2.17 eV along a, 2.35 eV along b and 2.20 eV along c.", "Up to 9 eV, the mean ε₂, smoothed by 0.1 eV, has peaks of 6.6 at 4.2 eV and 5.7 at 5.7 eV.", "The mean index rises by 0.2427 from 656 to 486 nm, for an Abbe number of 7.3, which doesn't count, since the crystal absorbs at or near those wavelengths.", "Sunlight (AM1.5G) offers 13.1 mA/cm² above the band gap of 2.07 eV, of which a film 500 nm thick on a mirror, with no reflection at its front, absorbs 11.1 by direct transitions. With only the radiative loss of a perfect absorber with that gap, a film's efficiency would be 18.0%.", "The remaining notes are on the crystal's structure and ground state.", "The ground state's moments on plutonium are the spins alone, without the orbital moments that spin–orbit coupling brings. The real moments on plutonium, and their order, may be quite different, or they may vanish."]}, "run_times": {"this_property": ["HSE06 single point with band energies, 2 runs (12 atoms, 36 k-points, bands at 5 k-points, spin-polarised): 4.5 to 5.0 min each on 16 vCPUs (Intel Xeon).", "PBEsol+U single point, 2 runs (12 atoms, 16 k-points, spin-polarised): 16 to 22 s each on 4 vCPUs (Intel Xeon).", "PBEsol+U search for the lowest filling of the orbitals (12 atoms, 16 k-points, spin-polarised, light settings): 2.5 min on 4 vCPUs (Intel Xeon).", "r²SCAN single point with independent-particle optics, 2 runs (12 atoms, 192 k-points, spin-polarised): 1.9 min (1 k-point for the optics, 55 empty bands) and 8.8 min (90 empty bands, k·p interpolation between the k-points) on 16 vCPUs (Intel Xeon).", "Together these used 5.6 vCPU-hours."]}}